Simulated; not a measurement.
{"formula": "Mg2Mn3O8", "space_group": "Pmn2_1", "property": "band gap and magnetic moments under pressure", "method": {"name": "r²SCAN+U (U = 1.7 eV on Mn), from cells of slightly less and more volume with the shape and atoms relaxed, at 0 K", "program": "dft", "known_error": "In our tests of r²SCAN on nine mostly stiff crystals without moments, the gap's dE/d ln V was on average 1.0 eV from the measured one and its dE/dP 7 meV per GPa, though a soft crystal's error per GPa can be many times that, and those tests say nothing of a magnet's slopes."}, "notes": ["The remaining notes are on the crystal's structure and ground state.", "In our tests on oxides, the gap in r²SCAN with a U missed measured ones by 0.5 eV on average, and was about as often too wide as too narrow.", "r²SCAN+U can choose the wrong magnetic order, or give one to a crystal that really has none."], "values": {"gap_slope_with_pressure_meV_per_GPa": 17.2, "gap_slope_with_log_volume_eV": -2.63, "least_direct_gap_slope_with_log_volume_eV": -2.83, "log_moment_slope_with_log_volume": 0.33, "hydrostatic_bulk_modulus_GPa": 152}, "structure": {"cell": {"a": 5.762, "b": 4.894, "c": 9.37}, "sites": [["Mg", "2a", 0, 0.1759, 0], ["Mg", "2a", 0, 0.1825, 0.4038], ["Mn", "2a", 0, 0.8172, 0.681], ["Mn", "4b", 0.2403, 0.6748, 0.184], ["O", "2a", 0, 0.1504, 0.7893], ["O", "2a", 0, 0.4856, 0.5754], ["O", "2a", 0, 0.5499, 0.0713], ["O", "2a", 0, 0.8202, 0.2911], ["O", "4b", 0.2207, 0.0095, 0.5647], ["O", "4b", 0.2368, 0.6486, 0.7863]], "relaxed_in": "r²SCAN+U (U = 1.7 eV on Mn)", "starting_structure": "a calculated one from the Alexandria database"}, "ground_state": {"method": "r²SCAN+U", "program": "dft", "energy_above_hull_meV_per_atom": 0, "band_gap_eV": 2.17, "magnetic_order": "ferromagnetic"}, "notes_on_the_results": {"notes": ["With 2% less and more volume (steps of 0.02 in ln V), and the shape and atoms relaxed, in the same magnetic order, the pressure changes by +3.18 and −2.92 GPa, which is a bulk modulus of 152 GPa. Each 1% of volume changes a by 0.23%, b by 0.24% and c by 0.53%.", "The r²SCAN+U gap changes by +52 meV when squeezed and by −53 meV when stretched, so dE/d ln V is −2.63 eV and dE/dP is 17.2 meV per GPa.", "The least direct gap changes by +56 meV when squeezed and by −57 meV when stretched, so its dE/d ln V is −2.83 eV and its dE/dP is 18.6 meV per GPa.", "The integral of the spin density's size, which is 0.75 μB per atom, changes by −0.64% when squeezed and by +0.68% when stretched, so d ln m/d ln V is 0.33. The net moment doesn't change."]}, "run_times": {"this_property": ["r²SCAN+U relaxation in a fixed cell, 6 runs (26 atoms, 144 k-points, spin-polarised): from 48 s (3 steps) to 2.0 min (4 steps) on 16 vCPUs (Intel Xeon), summing to 6.8 min.", "r²SCAN+U single point with band energies, 3 runs (26 atoms, 144 k-points, spin-polarised): from 42 s (bands at 64 k-points) to 1.8 min (bands at 76 k-points) on 16 vCPUs (Intel Xeon), summing to 3.6 min.", "Together these used 2.8 vCPU-hours."]}}